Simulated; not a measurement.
{"subject": "Segregation of C in place of Si to the Σ5 (310)[001] symmetric tilt boundary of CoSi2 (fluorite)", "series": ["Guests in place of Si at the Σ5 (310)[001] symmetric tilt boundary of CoSi2 (fluorite), in which the guest changes", "C in place of Si at the grain boundaries of CoSi2 (fluorite), in which the boundary changes"], "method": "Plane-wave PAW r²SCAN, at a cutoff of 510 eV, with no spin–orbit coupling, zero-point energy or entropy. The periodic cell has 174 sites and one guest for every 0.89 nm² of the boundary, 8.4 Å from its images. Its size is fixed, and its second boundary, whose atoms are held, is 12.4 Å away. The learned potential PET-MAD proposed forms at the boundary from 142 starts. r²SCAN relaxed 6 of those forms, mostly the likeliest to be lowest. The perfect crystal, in a cell of 96 sites, was searched likewise. Throughout, the perfect crystal included, the guest replaces one Si atom. It may prefer another sort of site, which isn't compared here. A guest beside a vacancy wasn't tried, and a large one may lie lower there. Relaxations ran to 0.015 eV/Å, looser than the program's default, on 4 k-points with a Gaussian smearing of 0.25 eV. Each energy is a single point on 26 k-points, at a smearing of 0.15 eV, with a search for lower electronic states, extrapolated to no smearing. In those the program solves a few k-points and interpolates to the rest, which isn't its default, and the search's trials take a coarser mesh. The other cells' meshes are about as dense. The other methods are such single points on r²SCAN's lowest structures, scaled to their own volume of CoSi2: PBEsol (390 eV, lengths × 0.9993) and RPBE (390 eV, lengths × 1.0144). Neighbours are an element's atoms up to 1.25 times as far as its nearest. A segregation energy is a form's energy less that of the guest's lowest form in the perfect crystal, so a negative one means that the boundary binds it. Whether the guest would dissolve or precipitate isn't tested.", "known_errors": "In our tests on 6 cases in conducting compounds, twice the area moved the lowest segregation energy by 0.03 eV on average (3% of the mean size, and at most 0.05 eV), and the change in the work of separation by 0.02 eV on average (2% of the mean size, and at most 0.03 eV). Harder searches on other potentials found a form over 0.05 eV lower, in the bulk or at the boundary, in 1 of 20 random cases, and on the faces in 1 of 20. The wider cells were of NiAl, RuAl and TiN, the searches were in those, ZrN and TaN, and neither had a silicide or an antisite. ", "lab_check": "Too few measurements could be compared to pass or fail our segregation energies in conducting compounds. Against the only one, a loosely measured free energy in NiAl, r²SCAN bound the guest too strongly, by 438% of the measured size.", "clean_boundary": {"method": "r²SCAN", "crystal": "fluorite", "sigma": 5, "disorientation_deg": 36.87, "energy_J_m2": 1.29, "excess_volume_A": 0.22, "work_of_separation_J_m2": 3.41, "roomiest_hole_radius_A": 2.49, "roomiest_hole_radius_in_the_bulk_A": 2.3, "repeat_in_coincidence_cells": 2, "found_by": "A search of 6,984 trials on interatomic potentials, ranked by the learned PET-MAD, varied the grains' slide, the boundary's number of atoms and its repeat, at the crystal's composition. r²SCAN relaxed the lowest candidates, and this is the lowest of those that ended soundly, or the simplest that ties with it. Another form lies within 3% of its energy."}, "in_the_perfect_crystal": [{"form": "in place of Si", "r²SCAN": {"site_without_the_guest": {"neighbours": "4 Co at a mean 2.30 Å and 6 Si at a mean 2.66 Å", "Voronoi_volume_A3": 13.5}, "guest_off_that_site_A": 0.5, "guest_to_neighbours_A": {"Co": [1.9, 1.95, 1.96, 1.96], "Si": [2.38, 2.38, 2.39]}, "guest_Voronoi_volume_A3": 10.0, "largest_move_of_the_host_A": 0.6, "guest_Bader_charge_e": -0.94}}], "at_the_boundary": [{"form": "in place of Si, on the plane", "such_places_per_nm2": 1.12, "r²SCAN": {"site_without_the_guest": {"neighbours": "3 Co at a mean 2.26 Å and 5 Si at a mean 2.59 Å", "Voronoi_volume_A3": 13.5}, "guest_off_that_site_A": 0.85, "guest_to_neighbours_A": {"Co": [1.89, 1.9, 1.9], "Si": [2.08, 2.1]}, "guest_Voronoi_volume_A3": 12.5, "largest_move_of_the_host_A": 0.33, "guest_Bader_charge_e": -1.28, "segregation_energy_eV": -2.13}}, {"form": "in place of Si, 1.0 Å from the plane (the roomiest site)", "such_places_per_nm2": 1.12, "r²SCAN": {"site_without_the_guest": {"neighbours": "1 Co at a mean 2.18 Å and 6 Si at a mean 2.53 Å", "Voronoi_volume_A3": 15.0}, "guest_off_that_site_A": 0.38, "guest_to_neighbours_A": {"Si": [2.03, 2.03, 2.08, 2.14], "Co": [2.16]}, "guest_Voronoi_volume_A3": 11.7, "largest_move_of_the_host_A": 0.39, "guest_Bader_charge_e": -2.25, "segregation_energy_eV": -1.64}}, {"form": "in place of Si, on the plane", "such_places_per_nm2": 1.12, "r²SCAN": {"site_without_the_guest": {"neighbours": "4 Co at a mean 2.29 Å and 3 Si at a mean 2.51 Å", "Voronoi_volume_A3": 13.7}, "guest_off_that_site_A": 0.78, "guest_to_neighbours_A": {"Co": [1.91, 1.96, 1.97], "Si": [2.05, 2.07]}, "guest_Voronoi_volume_A3": 12.6, "largest_move_of_the_host_A": 0.25, "guest_Bader_charge_e": -1.38, "segregation_energy_eV": -1.19}}, {"form": "in place of Si, 0.8 Å from the plane", "such_places_per_nm2": 1.12, "r²SCAN": {"site_without_the_guest": {"neighbours": "4 Co at a mean 2.36 Å and 6 Si at a mean 2.74 Å", "Voronoi_volume_A3": 13.3}, "guest_off_that_site_A": 0.88, "guest_to_neighbours_A": {"Co": [1.82, 1.98, 2.01], "Si": [1.94, 2.17]}, "guest_Voronoi_volume_A3": 9.7, "largest_move_of_the_host_A": 1.24, "guest_Bader_charge_e": -1.41, "segregation_energy_eV": -0.75}}, {"form": "in place of Si, 1.3 Å from the plane (the tightest site)", "such_places_per_nm2": 1.12, "r²SCAN": {"site_without_the_guest": {"neighbours": "4 Co at a mean 2.26 Å and 5 Si at a mean 2.59 Å", "Voronoi_volume_A3": 12.8}, "guest_to_neighbours_A": {"Co": [1.94, 2.03, 2.07, 2.08], "Si": [2.2, 2.25, 2.61]}, "guest_Voronoi_volume_A3": 10.3, "largest_move_of_the_host_A": 0.42, "guest_Bader_charge_e": -1.11, "segregation_energy_eV": -0.75}}, {"form": "in place of Si, 2.5 Å from the plane", "such_places_per_nm2": 1.12, "r²SCAN": {"site_without_the_guest": {"neighbours": "4 Co at a mean 2.38 Å and 6 Si at a mean 2.62 Å", "Voronoi_volume_A3": 13.5}, "guest_off_that_site_A": 0.67, "guest_to_neighbours_A": {"Co": [1.84, 1.87, 1.9], "Si": [2.17, 2.32, 2.35]}, "guest_Voronoi_volume_A3": 10.4, "largest_move_of_the_host_A": 0.79, "guest_Bader_charge_e": -1.04, "segregation_energy_eV": -0.69}}], "lowest_form": {"segregation_energy_eV": {"r²SCAN": -2.13, "PBEsol": -1.83, "RPBE": -1.74}, "agreement": "The methods agree on the sign. In r²SCAN, PBEsol and RPBE the boundary binds the guest. They span 0.39 eV, or 18% of the largest."}, "cohesion": {"method": "The cell is parted at a weak cut, though not the weakest, by 13 Å of vacuum, with a dipole correction, and relaxed. The change in the work of separation is the guest's energy on the faces less that in its lowest form at the boundary (Rice and Wang's measure), so a positive one strengthens it and a negative one embrittles it. This is ideal brittle parting, with no plasticity, and it matters only as far as the guest gathers there. r²SCAN relaxed 5 of the potential's forms on the faces.", "lab_check": "Too few measurements could be compared to pass or fail our changes to cohesion in conducting compounds. r²SCAN had the right sign for 0 of 2 guests that mechanical tests find to strengthen NiAl's boundaries, or for 2 of 2 with the guest left where the cut finds it. No other compound was checked.", "doubts": ["Some of these results are doubtful; see the notes after them."], "with_the_guest_in_its_lowest_form_on_or_just_under_either_face": {"form": "1.1 Å beneath the outermost plane of a face that ends in Co and Si, though open to the vacuum, with one Si site left empty 1.6 Å away", "r²SCAN": {"site_without_the_guest": {"neighbours": "4 Si at a mean 2.47 Å"}, "guest_off_that_site_A": 1.58, "guest_to_neighbours_A": {"Si": [1.83, 1.91, 1.93], "Co": [2.23, 2.29]}, "largest_move_of_the_host_A": 0.99, "guest_Bader_charge_e": -2.31, "change_in_work_function_eV": -0.26, "segregation_energy_eV": -2.29}, "change_in_work_of_separation_eV_per_guest": {"r²SCAN": -0.16, "PBEsol": -0.25, "RPBE": -0.3}, "at_this_coverage": {"r²SCAN": {"J_m2": -0.03, "percent_of_the_clean_work": -0.8}}, "agreement": "The methods agree on the sign. In r²SCAN, PBEsol and RPBE it lowers the work of this parting, which may not be the easiest. They span 0.14 eV, or 47% of the largest."}, "with_the_guest_left_where_that_cut_finds_it": {"form": "in place of Si, 0.7 Å beneath the outermost plane of a face that ends in Si, though open to the vacuum", "r²SCAN": {"site_without_the_guest": {"neighbours": "2 Co at a mean 2.25 Å and 3 Si at a mean 2.55 Å"}, "guest_off_that_site_A": 0.87, "guest_to_neighbours_A": {"Co": [1.73, 1.74], "Si": [1.99]}, "largest_move_of_the_host_A": 0.63, "guest_Bader_charge_e": -0.98, "change_in_work_function_eV": 0.14, "segregation_energy_eV": -1.82}, "change_in_work_of_separation_eV_per_guest": {"r²SCAN": 0.31, "PBEsol": 0.07, "RPBE": -0.06}, "at_this_coverage": {"r²SCAN": {"J_m2": 0.06, "percent_of_the_clean_work": 1.6}}, "agreement": "The methods disagree on the sign. In RPBE it lowers the work of this parting, which isn't the easiest. In r²SCAN and PBEsol it raises the work of this parting, which isn't the easiest. They span 0.37 eV, or 119% of the largest."}, "notes_on_the_results": {"doubts": ["In r²SCAN and RPBE, on the faces, the cell without the guest is magnetic, which may be an artefact.", "So its faces are metastable, and the value of a guest that disturbs them is unsure by up to about 0.6 eV."]}}, "structure": {"about": "The lowest form at the boundary, relaxed in r²SCAN, in Å, from the guest outwards. The boundary is normal to z.", "cell": [[10.631, 0.0, 0.0], [0.0, 8.405, 0.0], [0.0, 0.0, 24.816]], "atoms": "C 0.00 0.00 0.00; Co -1.22 -1.44 0.03; Co 1.08 1.05 1.16; Co 1.08 1.05 -1.16; Si -0.13 -0.63 -1.98; Si -0.05 -0.75 1.96; Si 0.10 2.99 -0.14; Si 2.99 0.67 0.02; Si 2.55 -0.61 -2.02; Si -2.74 -0.39 -1.84; Si 2.55 -0.76 1.99; Si -0.08 -3.12 -1.22; Si -2.60 -0.91 1.93; Si -0.07 1.72 2.96; Si -0.11 -3.24 1.19; Si -0.12 1.96 -2.86; Si -2.45 2.67 0.01; Co 1.25 -2.31 -2.77; Co 2.53 2.89 -0.14; Co -1.39 0.00 3.65; Co 1.27 -2.49 2.74; Co -1.42 0.23 -3.63; Si -2.52 -2.82 -1.27; Co -1.30 3.32 1.84; Co 3.82 -1.44 0.06; Si -4.03 0.74 0.96; Si 2.58 1.74 2.83; Si -2.67 1.71 2.79; Si 2.58 2.02 -2.70; Si 2.60 -3.23 -1.20; Co -1.48 3.62 -1.94; Co -4.04 1.43 -1.10; Si -2.72 1.97 -2.91; Si 2.65 -3.39 1.17; Si -2.74 -3.38 1.12; Si -0.05 -1.42 -4.51; Si -0.03 -1.67 4.51; Co 3.92 0.28 -3.60; Co -4.04 -2.17 -2.75; Co 3.93 0.01 3.63; Si 2.58 -1.41 -4.49; Co 1.29 2.56 4.55; Si -0.11 -3.95 -3.69; Co 1.27 2.80 -4.45; Si -0.04 0.84 5.35; Si -0.07 1.10 -5.32; Si 2.59 -1.67 4.49; Si -2.73 -1.41 -4.51; Co -4.01 -2.52 2.77; Si 4.84 2.62 -0.05; Si -2.71 -1.69 4.49; Si -0.04 -4.19 3.66; Co 3.98 3.38 1.95; Si 5.25 -0.39 -1.83; Si 5.17 -0.92 1.94; Co -4.07 4.14 -0.63; Co 4.08 3.68 -2.03; Si 5.03 -2.79 -1.29; Si 2.61 0.86 5.34; Si 2.64 -3.94 -3.70; Si 2.60 1.12 -5.32; Si -2.73 -3.90 -3.71; Si -2.70 0.84 5.34; Si -2.71 1.11 -5.37; Si 2.62 -4.18 3.67; Si -2.66 4.20 3.63; Si 5.25 1.72 2.82; Co -1.40 -3.08 -5.36; Si 5.27 1.98 -2.92; Co 1.27 -0.56 -6.19; Si 5.29 -3.35 1.13; Co 1.29 -0.84 6.20; Co -1.36 -3.35 5.33; Co -4.01 2.52 4.45; Co -4.03 2.82 -4.59; Si 5.25 -1.38 -4.49; Si -0.05 3.38 6.22; Si 5.28 -1.67 4.48; Si -0.07 3.61 -6.17; Co 3.94 -3.06 -5.36; Co -1.37 1.67 7.02; Si -0.06 -2.25 -7.04; Co -4.03 -0.84 6.16; Co -4.05 -0.57 -6.19; Co 3.94 -3.33 5.33; Co -1.37 1.94 -7.04; Si -0.04 -2.52 7.06; Si -2.69 3.36 6.15; Si 5.27 0.85 5.32; Si 2.62 3.39 6.20; Si 5.30 -3.89 -3.73; Si 5.24 1.12 -5.36; Si 2.60 3.63 -6.16; Si 5.27 -4.19 3.65; Si -2.71 3.65 -6.26; Si 2.60 -2.24 -7.02; Si -2.72 -2.25 -7.06; Si -0.02 0.02 7.90; Si -0.04 0.27 -7.90; Si -2.69 -2.52 7.02; Si 2.63 -2.51 7.06; Co 3.94 1.69 7.03; Si -2.68 -0.03 7.84; Si 2.61 0.02 7.88; Si 2.59 0.27 -7.89; Co 3.91 1.96 -7.07; Si -2.73 0.27 -7.89; Si 5.26 3.35 6.13; Co 1.27 -3.96 -7.82; Si 5.24 3.65 -6.25; Co -1.38 -1.39 -8.76; Co -1.36 -1.66 8.77; Co 1.28 4.20 7.93; Si 5.27 -2.24 -7.04; Si -0.11 2.54 8.71; Si 5.27 -2.52 7.02; Si -0.05 2.77 -8.72; Si -2.75 2.46 8.67; Si 5.27 0.00 7.82; Si 2.66 2.54 8.72; Si 5.27 0.29 -7.87; Si 2.58 2.78 -8.74; Si -2.70 2.80 -8.73; Co 3.97 -1.39 -8.72; Co -4.05 4.17 7.82; Co -4.07 -3.92 -7.95; Co 4.00 -1.64 8.76; Co 1.28 0.92 9.64; Co 1.28 1.07 -9.67; Si -0.06 -3.14 -9.51; Si 2.64 -3.11 -9.38; Si -0.07 -3.44 9.65; Si -2.71 -3.36 9.45; Co -4.04 0.66 9.56; Si -0.01 -0.79 10.39; Si -2.68 -3.12 -9.58; Si 2.70 -3.40 9.50; Si 0.01 -0.66 -10.42; Si 5.30 2.47 8.69; Co -4.06 1.15 -9.58; Si 5.20 2.82 -8.78; Si 2.62 -0.79 10.36; Si 2.60 -0.67 -10.41; Si -2.61 -0.45 -10.44; Si -2.68 -0.99 10.58; Co -1.58 3.34 10.38; Co -1.41 3.62 -10.42; Si -0.10 1.83 11.20; Si 5.22 -3.11 -9.62; Si 5.30 -3.38 9.52; Si -0.10 1.98 -11.24; Co 1.41 -2.54 11.15; Si -2.63 1.47 11.13; Co 1.43 -2.60 -11.18; Si 2.70 1.65 11.19; Si 5.20 -0.47 -10.43; Si 2.69 1.80 -11.22; Co 4.04 3.35 10.46; Si -2.74 1.96 -11.25; Co 3.80 3.70 -10.56; Si 5.32 -1.00 10.59; Si -3.97 -2.15 -11.43; Co -3.96 -2.82 11.31; Si 5.22 1.48 11.12; Co -1.31 0.08 -12.36; Si -0.38 -2.04 -12.39; Si 5.26 2.00 -11.25; Co 0.01 4.09 12.25; Co 3.98 0.14 -12.33; Si 3.21 -1.96 12.40; Co -4.06 3.03 11.98; Si 2.34 3.93 12.23; Si -2.24 -3.96 12.40; Si 4.84 -3.80 12.35"}, "run_times": ["relaxations with the learned potential PET-MAD, which propose the guest's sites, 3 runs (96 to 174 atoms): 161 to 1,997 s each on 16 vCPUs (AMD EPYC, Intel Xeon).", "r²SCAN relaxation, 17 runs (96 to 174 atoms): 70 to 1,656 s each on 8 vCPUs (AMD EPYC, Intel Xeon).", "r²SCAN single point, with a search for lower electronic states, in the DFT code, 2 runs (96 atoms): 477 to 619 s each on 8 vCPUs (AMD EPYC).", "PBEsol stresses of the perfect crystal, for its lattice, in the DFT code (3 atoms): 6 s on 16 vCPUs (AMD EPYC).", "PBEsol single point, with a search for lower electronic states, in the DFT code, 2 runs (96 atoms): 176 to 305 s each on 8 vCPUs (AMD EPYC, Intel Xeon).", "RPBE stresses of the perfect crystal, for its lattice, in the DFT code (3 atoms): 6 s on 16 vCPUs (AMD EPYC).", "RPBE single point, with a search for lower electronic states, in the DFT code, 2 runs (96 atoms): 157 to 163 s each on 8 vCPUs (AMD EPYC).", "r²SCAN single point, with a search for lower electronic states, in the DFT code, 2 runs (174 atoms): 43 to 143 s each on one H200.", "r²SCAN single point, with a search for lower electronic states, in the DFT code, 4 runs (174 atoms): 641 to 1,005 s each on 16 vCPUs (AMD EPYC, Intel Xeon).", "r²SCAN single point, with a search for lower electronic states, in the DFT code, in which at least one calculation stopped for want of memory, 2 runs (174 atoms): 1,716 to 1,871 s each on 16 vCPUs (AMD EPYC 9755, Intel Xeon).", "r²SCAN single point, with a search for lower electronic states, in the DFT code, 5 runs (174 atoms): 728 to 4,587 s each on 32 vCPUs (AMD EPYC, AMD EPYC 9755, Intel Xeon).", "PBEsol single point, with a search for lower electronic states, in the DFT code (174 atoms): 366 s on 16 vCPUs (AMD EPYC).", "PBEsol single point, with a search for lower electronic states, in the DFT code, 4 runs (174 atoms): 22 to 59 s each on one H100.", "RPBE single point, with a search for lower electronic states, in the DFT code (174 atoms): 310 s on 16 vCPUs (AMD EPYC).", "RPBE single point, with a search for lower electronic states, in the DFT code, 4 runs (174 atoms): 25 to 57 s each on one H100.", "r²SCAN relaxation (174 atoms): 28 s on one H200.", "r²SCAN relaxation, 7 runs (174 atoms): 832 to 1,399 s each on 16 vCPUs (AMD EPYC, Intel Xeon).", "r²SCAN relaxation, 2 runs (174 atoms): 34 to 47 s each on one H100."]}